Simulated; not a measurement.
{"material": "amorphous InGaZnO₄", "defect": "Fe in place of In", "method": "These results are calculated by density functional theory, in the hybrid HSE06 unless a key names another functional. The film is modelled by 6 periodic cells, with no surface, which were chosen from 8 for a low energy and a wide gap. First the learned potential PET-MAD-S 1.6 quenched them from the melt at about 60 K/ps, with springs to keep hot anions from pairing. r²SCAN then aged each by keeping whichever of over 100 local disturbances lowered it, and r²SCAN+rVV10 relaxed it to zero stress. Plain r²SCAN then relaxed its atoms once more. Each site is a random In atom of a cell. The film only relaxes about the defect, and isn't melted or annealed with it, so an impurity that was there during growth may be bonded otherwise. Our plane-wave PAW DFT code relaxed each charge at fixed volume and spin, first in r²SCAN (500 eV) from distorted starts and from the neighbouring charges' structures, and then in HSE06 (450 eV) from the best of those, at the k-point (¼, ¼, ¼), with Γ too for the band edges. Spin–orbit coupling and zero-point motion are left out. Charged cells have Kumagai and Oba's correction, and vertical levels that of Gake et al., both in our own code, with the film's dielectric constants from perturbation theory in r²SCAN, at Γ in one to three of its cells.", "known_error": "In our tests, mostly on vacancies, H and main-group guests in oxides and nitrides, a site's thermodynamic level in HSE06 moved by 0.05 eV in VASP at the same structures (root mean square), by 0.2 in a cell four times as large, and by 0.2 with 60% more starts, which moved a mean of six sites by 0.1. Most hardly moved, and a few by 1 eV or more. Those starts moved HSE06's vertical levels by 0.4 eV, and formation energies in both HSE06 and r²SCAN by 0.2, apart from two sites in Si₃N₄. Where we compared them, HSE06's gaps of such cells lay from about 1.5 eV under measured ones (SiO₂ and AlN) to about 1 over (Nb₂O₅), so whether a level near an edge is in a real film's gap isn't settled.", "check_against_measurements": "In HSE06, eleven vertical levels in amorphous oxides were 0.9 eV from measured absorption, photoemission and detrapping energies (root mean square), which misses our bar of 0.6, though an absorption also has the attraction that these leave out. The error in a change was 1.2 eV, against 2.1 for predicting none. HSE06's thermodynamic levels in two silicate glasses failed against redox potentials in melts: under 80% of pairs were in order, and changes were worse than predicting none. A melt compensates each charge and these cells don't, and the errors follow the defect's charge, by about 1 eV for each unit.", "definitions": "A level is the Fermi level at which two relaxed charges are equal in energy, whatever barrier lies between them. A vertical level keeps the atoms of its first charge, and has no attraction between electron and hole. Each method's edges are its own highest filled and lowest empty levels of the same cell with nothing added. They can be tail states, and they and the film's own traps can lie on the miscoordinated atoms that a fast quench leaves. U is the level at which a charge gains an electron less that at which it loses one. It is given only at sites where every carrier is on or beside the defect, and the spin on the Fe changes in both steps with no bond between anions made or broken, so its mean needn't be the difference of the mean levels. A carrier counts as spread if under about half of it lies in a sphere of 15 atoms' volume. So small a cell can't hold a shallow, hydrogen-like state. A state with no unpaired electron is spin-restricted. Each method has its own state of each charge, which is the lowest that it found, except that one with a spread carrier has to be 0.7 eV lower to count, and one with a carrier trapped elsewhere 0.5 eV. Charges that weren't tried can be lower, as the film itself can trap further carriers. A bond is any contact within 0.45 Å of the covalent radii's sum that no third atom bridges at over 80°. Formation energies have the Fermi level at the method's own valence edge, and exchange atoms with bcc Fe and tetragonal In. They leave out what the glass itself gained, where undoing the defect shows a gain. If the Fe held all the change, its formal valence would be the charge plus 3. An atom's spin or share is that in its Voronoi cell.", "charges_tried": ["+1", "0", "−1", "−2"], "site": "3 of 6", "place_angstrom": [4.36, 10.01, 8.98], "bonds_of_the_In_that_was_there_in_r2scan": "O at 2.11, O at 2.14, O at 2.16, O at 2.17, O at 2.17, O at 2.46 Å", "the_host_cells_atoms_by_number_of_bonds_in_r2scan": {"Ga": {"4": 9, "5": 6}, "In": {"5": 5, "6": 10}, "O": {"3": 24, "4": 36}, "Zn": {"4": 10, "5": 5}}, "structure_before_relaxing_made_from_the_r2scan_host": {"lattice_angstrom": [[11.193, -0.262, -0.136], [-0.263, 10.803, -0.078], [-0.131, -0.079, 10.673]], "positions_angstrom": {"Ga1": [0.13, 7.38, 0.63], "Ga2": [2.57, 9.74, 6.59], "Ga3": [3.86, 1.04, 4.49], "Ga4": [5.54, 6.13, 0.78], "Ga5": [6.96, 1.76, 7.5], "Ga6": [9.32, 9.32, 11.38], "Ga7": [7.17, 3.53, 2.09], "Ga8": [4.3, 9.15, 3.38], "Ga9": [9.48, 0.46, 6.67], "Ga10": [1.56, 3.1, 3.45], "Ga11": [9.74, 8.74, 3.86], "Ga12": [3.21, 8.13, 0.65], "Ga13": [6.94, 7.1, 3.56], "Ga14": [5.36, 2.3, 10.32], "Ga15": [8.97, 8.47, 6.85], "In16": [2.09, 1.77, 6.79], "In17": [7.76, 2.2, 4.61], "In18": [4.68, 3.79, 7.03], "In19": [1.55, 6.71, 3.29], "In20": [4.29, 6.9, 5.77], "In21": [10.52, 3.91, 1.05], "In22": [4.56, 4.21, 3.6], "In23": [0.8, 10.43, 9.0], "In24": [10.08, 5.67, 8.34], "In25": [3.47, 1.12, 1.37], "In26": [7.38, 5.16, 6.05], "In27": [1.71, 4.87, 6.41], "In28": [6.05, 9.75, 5.97], "In29": [10.47, 2.58, 8.89], "O30": [6.67, 5.79, 10.16], "O31": [5.87, 8.57, 9.52], "O32": [6.16, 5.68, 4.44], "O33": [0.9, 1.2, 2.87], "O34": [2.98, 0.22, 8.07], "O35": [9.38, 7.53, 10.98], "O36": [10.04, 7.03, 6.79], "O37": [8.85, 4.21, 4.88], "O38": [2.71, 8.86, 9.72], "O39": [5.22, -0.16, 4.45], "O40": [5.42, 5.82, 7.2], "O41": [2.51, 4.77, 2.8], "O42": [8.6, 4.72, 1.95], "O43": [3.66, 4.84, 5.39], "O44": [9.15, 9.92, 8.02], "O45": [8.77, 7.16, 3.83], "O46": [5.62, 4.69, 1.85], "O47": [3.22, 7.77, 4.12], "O48": [0.42, 6.83, 9.6], "O49": [-0.2, 3.56, 3.12], "O50": [3.35, 2.34, 3.22], "O51": [8.77, 1.85, 7.92], "O52": [-0.13, 6.12, 1.99], "O53": [9.45, 4.27, 9.84], "O54": [0.45, 5.91, 4.91], "O55": [8.03, 5.49, 7.95], "O56": [7.86, 10.2, 0.2], "O57": [9.86, 1.55, 5.19], "O58": [4.2, 8.91, 6.79], "O59": [9.37, 9.59, 5.44], "O60": [5.9, 2.95, 8.68], "O61": [3.92, 3.08, 0.32], "O62": [7.15, 2.77, 0.35], "O63": [11.04, 4.04, 7.35], "O64": [5.83, 8.32, 4.36], "O65": [7.58, 0.6, 5.98], "O66": [0.3, 1.29, 7.91], "O67": [6.65, 3.17, 6.26], "O68": [9.58, 9.92, 2.47], "O69": [3.78, 6.37, 0.36], "O70": [10.19, 1.86, 0.18], "O71": [6.25, 0.13, 8.1], "O72": [2.97, 10.47, 2.74], "O73": [1.63, 8.0, 1.54], "O74": [8.46, 1.89, 2.61], "O75": [1.28, 3.08, 5.32], "O76": [-0.26, 9.97, 10.75], "O77": [1.03, 9.05, 7.35], "O78": [1.89, 1.07, 10.51], "O79": [2.33, 6.77, 6.89], "O80": [4.07, 2.02, 6.03], "O81": [2.71, 3.54, 7.93], "O82": [0.37, 8.59, 4.12], "O83": [4.63, 8.82, 1.57], "O84": [7.16, 8.22, 7.02], "O85": [6.14, 2.79, 3.45], "O86": [6.78, 7.31, 1.72], "O87": [5.08, 0.62, 0.07], "O88": [1.14, 3.99, 0.0], "O89": [2.34, 0.1, 5.33], "Zn90": [9.83, 5.36, 3.58], "Zn91": [2.28, 2.82, 9.67], "Zn92": [7.39, 9.79, 8.87], "Zn93": [10.49, 3.36, 5.53], "Zn94": [0.44, 1.03, 1.0], "Zn95": [2.74, 4.76, 0.84], "Zn96": [8.29, 6.26, 0.84], "Zn97": [6.44, 6.92, 8.48], "Zn98": [6.34, 9.05, 0.74], "Zn99": [7.48, 4.16, 9.4], "Zn100": [1.2, 10.24, 3.52], "Zn101": [8.39, 1.27, 0.77], "Zn102": [10.22, 1.29, 3.25], "Zn103": [0.48, 7.66, 5.94], "Zn104": [1.86, 7.53, 8.55], "Fe105": [4.36, 10.01, 8.98]}}, "gap_in_hse06_ev": 2.7, "gap_in_r2scan_ev": 1.5, "levels": [{"charges": "+1/0", "above_valence_edge_in_hse06_ev": 0.51, "below_conduction_edge_in_hse06_ev": 2.19, "above_valence_edge_in_r2scan_ev": 0.34}, {"charges": "0/−1", "above_valence_edge_in_hse06_ev": 2.92, "below_conduction_edge_in_hse06_ev": -0.22, "above_valence_edge_in_r2scan_ev": 2.26, "notes_on_hse06": ["Here it lies above the conduction edge, so charge −1 is at best metastable."]}, {"charges": "−1/−2", "above_valence_edge_in_hse06_ev": null, "below_conduction_edge_in_hse06_ev": null, "notes_on_hse06": ["Here there is no value, as a carrier is spread over the cell at charge −2."]}], "vertical_levels": [{"from_charge": "+1", "to_charge": "0", "above_valence_edge_in_hse06_ev": 2.05, "below_conduction_edge_in_hse06_ev": 0.65}, {"from_charge": "−1", "to_charge": "0", "above_valence_edge_in_hse06_ev": 1.8, "below_conduction_edge_in_hse06_ev": 0.9}], "u_by_charge_in_hse06_ev": {"0": 2.41}, "states_in_hse06": [{"charge": "+1", "unpaired_electrons": 4, "carriers": "on or beside the defect", "lowest_of_the_charges_tried_at_fermi_levels": "below 0.51 eV", "formation_energy_in_r2scan_ev": 0.45, "correction_included_in_hse06_ev": 0.06, "bonds_of_the_added_Fe": "O at 1.81, O at 1.83, O at 1.91, O at 1.93, O at 2.01 Å", "atoms_with_most_spin": [{"atom": "Fe105", "spin": 3.57}, {"atom": "O87", "spin": 0.15, "from_the_added_atom_angstrom": 2.0, "bonds": "Ga at 1.87, Fe at 2.01, In at 2.14 Å"}, {"atom": "O34", "spin": 0.12, "from_the_added_atom_angstrom": 1.8, "bonds": "Fe at 1.81, Ga at 1.88 Å"}], "other_minima": [{"uncorrected_energy_over_this_in_hse06_ev": -0.02, "unpaired_electrons": 6, "carriers": "some trapped elsewhere in the film"}], "unpaired_electrons_tried_in_either_method": [0, 2, 4, 6], "starts": {"HSE06": 2, "r²SCAN": 20}, "largest_force_ev_per_angstrom": 0.011, "relaxed_positions_of_atoms_that_moved_over_0.15_angstrom": {"Ga2": [2.73, 9.82, 6.77], "Ga9": [9.33, 0.44, 6.62], "In23": [0.41, 10.47, 9.0], "O31": [5.63, 8.76, 9.56], "O34": [3.5, 0.22, 8.21], "O36": [10.17, 7.12, 6.85], "O38": [3.02, 8.91, 9.68], "O44": [9.39, 10.01, 8.03], "O59": [9.17, 9.57, 5.45], "O66": [0.54, 1.49, 8.05], "O71": [6.17, 0.1, 8.24], "O77": [1.14, 9.22, 7.5], "O84": [7.26, 8.42, 7.36], "O89": [2.41, 0.11, 5.47]}}, {"charge": "0", "unpaired_electrons": 5, "carriers": "on or beside the defect", "lowest_of_the_charges_tried_at_fermi_levels": "above 0.51 eV", "formation_energy_in_r2scan_ev": 0.79, "bonds_of_the_added_Fe": "O at 1.96, O at 1.98, O at 1.99, O at 2.01, O at 2.08 Å", "atoms_with_most_spin": [{"atom": "Fe105", "spin": 4.29}, {"atom": "O87", "spin": 0.14, "from_the_added_atom_angstrom": 2.0, "bonds": "Ga at 1.87, Fe at 1.96, In at 2.15 Å"}, {"atom": "O31", "spin": 0.14, "from_the_added_atom_angstrom": 2.0, "bonds": "Zn at 1.97, Fe at 1.99, Zn at 2.09, Zn at 2.10 Å"}, {"atom": "O71", "spin": 0.12, "from_the_added_atom_angstrom": 2.0, "bonds": "Ga at 1.89, Fe at 1.98, Zn at 2.00, In at 2.43 Å"}], "unpaired_electrons_tried_in_either_method": [1, 3, 5], "starts": {"HSE06": 1, "r²SCAN": 13}, "largest_force_ev_per_angstrom": 0.018, "relaxed_positions_of_atoms_that_moved_over_0.15_angstrom": {"Ga9": [9.29, 0.4, 6.58], "In23": [0.99, 10.44, 9.1], "O31": [5.71, 8.66, 9.5], "O34": [3.19, 0.21, 8.15], "O59": [9.22, 9.54, 5.39], "O66": [0.56, 1.41, 8.16]}}, {"charge": "−1", "unpaired_electrons": 4, "carriers": "on or beside the defect", "formation_energy_in_r2scan_ev": 3.05, "correction_included_in_hse06_ev": 0.22, "bonds_of_the_added_Fe": "O at 2.03, O at 2.09, O at 2.17, O at 2.18, O at 2.19 Å", "atoms_with_most_spin": [{"atom": "Fe105", "spin": 3.71}], "unpaired_electrons_tried_in_either_method": [0, 2, 4], "starts": {"HSE06": 1, "r²SCAN": 13}, "largest_force_ev_per_angstrom": 0.013, "relaxed_positions_of_atoms_that_moved_over_0.15_angstrom": {"Ga9": [9.31, 0.39, 6.59], "In23": [0.98, 10.44, 9.07], "O44": [9.01, 9.9, 7.93], "O64": [5.95, 8.48, 4.2], "O66": [0.41, 1.34, 8.08], "O84": [7.12, 8.09, 6.86]}}, {"charge": "−2", "unpaired_electrons": 5, "carriers": "some spread over the cell", "bonds_of_the_added_Fe": "O at 2.02, O at 2.07, O at 2.18, O at 2.18, O at 2.20 Å", "atoms_with_most_spin": [{"atom": "Fe105", "spin": 3.71}], "other_minima": [{"uncorrected_energy_over_this_in_hse06_ev": 0.01, "unpaired_electrons": 3}], "unpaired_electrons_tried_in_either_method": [1, 3, 5], "starts": {"HSE06": 4, "r²SCAN": 14}, "largest_force_ev_per_angstrom": 0.028, "relaxed_positions_of_atoms_that_moved_over_0.15_angstrom": {"O32": [6.09, 5.82, 4.49], "O44": [9.0, 9.88, 7.97], "O64": [6.0, 8.54, 4.16], "O84": [7.11, 8.08, 6.84]}}]}